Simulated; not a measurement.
{"step": "Ge–H → bare Ge + H in a nearby bond, in a cell of charge +1", "site": "a dangling bond on Ge, backed by two Si and one Ge", "place": "0.9 Å into the Si₀.₂₅Ge₀.₇₅ from interface 1, relaxed Si₀.₂₅Ge₀.₇₅(001) under SiO₂", "stack": "SiO₂ on relaxed Si₀.₂₅Ge₀.₇₅(001)", "series": ["H that leaves one passivated site, to end in a nearby bond (at H106, a dangling bond on Ge, backed by two Si and one Ge) in a stack of SiO₂ on relaxed Si₀.₂₅Ge₀.₇₅(001), by the charge", "the step X–H → bare X + H in a nearby bond, in a cell of charge +1 (X is the site's own atom), at the dangling bonds in a stack of SiO₂ on relaxed Si₀.₂₅Ge₀.₇₅(001)", "X–H → bare X + H in a nearby bond, in a cell of charge +1 (X is the site's own atom), at the dangling bond that H106 leaves in a stack of SiO₂ on relaxed Si₀.₇₅Ge₀.₂₅(001), and in stacks of the same bonding, by the channel's share of Ge"], "model": "The clean cell has 212 atoms and is 11.2 × 11.2 Å in the plane. It repeats 18 Å of Si₀.₂₅Ge₀.₇₅ and 12 Å of amorphous SiO₂, with no vacuum. In the plane the Si₀.₂₅Ge₀.₇₅ has r²SCAN's lattice constant (a = 5.611 Å). The alloy is ordered, but its atoms that bond to the film's anions are all Si, and those that bear H are Ge. Its band edges are those of a 16-atom cell of another order, which in r²SCAN lay within 0.06 eV (about 10% of the gap) of the mean of six random 64-atom ones. The film is one small, fully bonded network of about 2.2 g/cm³, which stands in for the glass. The channel's atoms with one, two and three bonds to O number 5, 2 and 1 at interface 1, and 4, 3 and 2 at interface 2. The cell has the bonds of a model of SiO₂ on relaxed Si₀.₅Ge₀.₅(001). That is one of 48 networks that were annealed by switching bonds under a model of springs, with four H atoms on chosen sorts of site. The learned potential PET-MAD relaxed the lowest, and r²SCAN chose among eight for a low energy, a clean gap, a small field in the channel and a usual density. The cell was aged until 47 anneals and pushes with PET-MAD proposed nothing that r²SCAN put 0.01 eV lower. r²SCAN then relaxed its atoms and its period. A real interface has many local structures, and this is only one. The alloy's order has two planes of pure Ge and two of half Ge in turn, which a trend with depth will follow.", "method": "Plane-wave PAW DFT in our DFT code, with waves that fade out about a cutoff of 510 eV and end at 561, the one k-point (¼, ¼, ¼) and 0.01 eV of Gaussian smearing. A model of springs sketched routes for this step, with its possible partners and the sides from which they meet. A learned potential followed those, and proposed 3 routes. The meta-GGA r²SCAN took a single point at each one's top, and relaxed the ends of each, with all atoms free in a fixed lattice. It ran a climbing-image nudged elastic band of five inner images on 3 of them, and the one with about the lowest top is given, with a preference for the named bonds and for low ends. The values in the screened hybrid HSE06 and the double range-separated hybrid HISS are single points on r²SCAN's structures. A charge's periodic images are removed by this study's own solution of Komsa and Pasquarello's model for layered dielectrics. A band edge is the bulk's in the same functional, lined up by the potential in its layer. Every functional's start, top and end were solved with a search for lower electronic states. This is one step at one site of one model, and another mechanism can be lower. The energies have no vibrations, tunnelling or temperature.", "known_errors": "Against 10 measured activation energies of H₂'s reaction with dangling bonds and of the H's loss, with zero-point terms, HSE06 was 0.35 eV off on average (16% of their size). That missed our marks, but beat predicting no change between like cases. The others' mean misses were: HISS 0.36 eV (17%), r²SCAN 0.39 eV (18%). At the Si and Ge of a channel, its barriers counted from H₂ in the gas were on average 0.33 eV too low (21%), and its energies to free an H atom 0.48 eV too high (18%). Some of the measured barriers count from H₂ dissolved in the oxide, which could move that first error by 0.1 eV (6%) either way. Those are all in Si, SiGe, SiC or SiO₂, and no other material's, passivant's or step's energy was checked. This stack's HSE06 barrier for electrons from Si₀.₂₅Ge₀.₇₅ into amorphous SiO₂, as a mean over its interfaces, is 0.81 eV (26%) under one laboratory's measurement. In 162 cases drawn at random, a wider search from another seed found a top over 0.1 eV lower in r²SCAN for 11, by up to 1.05 eV (65% of its barrier). In 124 cases, VASP's r²SCAN barrier on the same structures differed by 0.01 eV on average (0.9%).", "notes": ["In r²SCAN the program warned that an end may lie above its minimum, which would make the barrier from it too low.", "The hybrids' values are single points on r²SCAN's path.", "In r²SCAN another route's end, with the products placed otherwise, lies 0.21 eV under this one's, so the barrier from there is that much higher.", "In HSE06, HISS and r²SCAN the start has a hole in the stack's own bands, or on atoms further from the site. Its energy then may depend on this thin cell, so no barrier or reaction energy uses it.", "In HSE06, HISS and r²SCAN the top has a hole in the stack's own bands, or on atoms further from the site. Its energy then may depend on this thin cell, so no barrier or reaction energy uses it."], "conventions": "The reaction energy is the end's less the start's. Each is this route's own local minimum, with the reactants or the products side by side, and their lowest form can lie well under it. Atoms keep their numbers in the clean stack, but for added ones and the site's own H, which follow those, and z runs across the layers. Each near atom is given in one periodic image, so a bond may cross the cell's edge. An IAO charge is an atom's charge in our DFT code's intrinsic atomic orbitals. This thin cell's gap is wider than the bulk's, so it can hold a carrier on atoms that it would leave in a thick layer.", "bonds_in_r²SCAN": {"broken": ["Si94–Si101", "Ge102–H213"], "formed": ["Si94–H213", "Si101–H213"]}, "eV over the neutral passivated site alone and a hole at the valence edge of Si₀.₂₅Ge₀.₇₅": {"end": {"HSE06": 2.22, "HISS": 2.18, "r²SCAN": 2.3}}, "paths": {"r²SCAN": {"distance_along_it_angstrom": [0.0, 1.24, 2.58, 3.32, 4.56, 5.56, 6.44], "uncorrected_energy_eV": [0.0, 1.32, 1.35, 1.3, 2.13, 1.86, 1.83], "lengths_angstrom": {"Si94–Si101": [2.34, 2.35, 2.33, 2.32, 2.58, 3.08, 3.07], "Si94–H213": [3.19, 2.11, 1.54, 1.57, 1.57, 1.61, 1.62], "Si101–H213": [4.09, 3.07, 2.94, 2.89, 1.8, 1.57, 1.57], "Ge102–H213": [1.54, 1.53, 1.8, 1.81, 2.39, 3.11, 3.38]}}}, "hydrogen's_vibrations_in_r²SCAN": {"moving_atoms_with_all_others_held": ["H213"], "harmonic_modes_per_cm": {"start": [578, 633, 2052], "top": [248, 751, 1714], "end": [419, 839, 2015]}, "note": "The top's unstable mode needs atoms that are held here, so it isn't among these, and the top's zero-point term keeps a mode too many.", "zero_point_energy_to_add_eV": {"barrier": {"H": -0.034, "D": -0.024}, "reverse_barrier": {"H": -0.035, "D": -0.025}, "reaction_energy": {"H": 0.001, "D": 0.0}}}, "electrons_in_HSE06": {"gap of Si₀.₂₅Ge₀.₇₅, eV": 0.83, "start": {"iao_charges": {"H213": -0.04, "Ge102": -0.04, "Si94": 0.02, "Si101": 0.54}, "hirshfeld_spins": {"Ge21": 0.02, "Ge37": 0.02, "Ge22": 0.02, "Ge35": 0.02}}, "top": {"iao_charges": {"H213": 0.02, "Ge102": -0.22, "Si94": 0.09, "Si101": 0.6}, "hirshfeld_spins": {"Ge21": 0.02, "Ge37": 0.02, "Ge35": 0.02, "Ge44": 0.02}}, "end": {"iao_charges": {"H213": -0.13, "Ge102": -0.1, "Si94": 0.24, "Si101": 0.74}, "hirshfeld_spins": {"Ge102": 0.57}, "localised orbitals over the valence edge of Si₀.₂₅Ge₀.₇₅": [{"eV": 0.14, "spin": "down", "filling": 0.0, "largest_shares": {"Ge102": 0.43, "Si94": 0.08}}]}}, "ends_in_r²SCAN": {"start": [{"atom": "H213", "bonds_angstrom": {"Ge102": 1.536}}, {"atom": "Ge102", "bonds_angstrom": {"H213": 1.536, "Si105": 2.4, "Si94": 2.418, "Ge91": 2.493}, "bond_angles_degrees": [104.4, 105.2, 105.7, 107.6, 115.7, 117.3]}, {"atom": "Si94", "bonds_angstrom": {"Si101": 2.336, "Ge85": 2.412, "Ge86": 2.418, "Ge102": 2.418}, "bond_angles_degrees": [104.8, 105.3, 106.3, 112.3, 113.3, 114.0]}, {"atom": "Si101", "bonds_angstrom": {"O212": 1.66, "Si94": 2.336, "Si128": 2.341, "Ge93": 2.43}, "bond_angles_degrees": [97.7, 101.0, 111.0, 111.5, 114.8, 121.3]}], "end": [{"atom": "H213", "bonds_angstrom": {"Si101": 1.571, "Si94": 1.623}, "bond_angles_degrees": [148.1]}, {"atom": "Ge102", "bonds_angstrom": {"Si94": 2.382, "Si105": 2.424, "Ge91": 2.491}, "bond_angles_degrees": [96.7, 107.1, 119.9]}, {"atom": "Si94", "bonds_angstrom": {"H213": 1.623, "Ge102": 2.382, "Ge86": 2.414, "Ge85": 2.421}, "bond_angles_degrees": [90.9, 94.8, 112.7, 113.8, 117.2, 121.4]}, {"atom": "Si101", "bonds_angstrom": {"H213": 1.571, "O212": 1.638, "Si128": 2.334, "Ge93": 2.393}, "bond_angles_degrees": [91.9, 101.2, 101.4, 105.8, 118.7, 129.4]}]}, "near_atoms_in_r²SCAN_angstrom": {"start": {"H213": [2.89, 0.07, 0.56], "Si94": [0.39, -0.07, -1.42], "Si101": [-0.82, -1.54, -0.07], "Ge102": [1.86, 1.11, 0.09], "O212": [0.39, -2.19, 0.86], "Si128": [-2.49, -0.42, 1.14], "O179": [-1.8, 0.08, 2.51], "Si105": [0.85, 2.42, 1.83], "Ge85": [-1.04, 1.37, -2.72], "O143": [-0.3, 3.18, 0.98], "O150": [0.12, 1.75, 3.12], "Ge86": [1.8, -1.49, -2.77], "Si141": [0.97, -3.23, 1.97], "Ge93": [-2.28, -2.95, -1.41], "O183": [-3.67, -1.48, 1.57], "Ge91": [3.2, 2.72, -1.27], "O209": [1.91, 3.54, 2.35], "O151": [-0.34, -3.92, 2.63], "Ge77": [-2.38, -0.04, -4.24], "Ge82": [-3.7, -1.49, -2.83], "Ge80": [0.38, 2.63, -4.26], "O158": [4.07, 2.14, 2.24], "Ge73": [3.2, -0.08, -4.18], "Si97": [5.23, -2.24, -0.28], "O195": [5.05, -2.29, 1.38], "O155": [5.46, -0.04, 2.42], "Si133": [5.56, 1.54, 2.35]}, "top, those over 0.1 Å from the start": {"H213": [0.0, 0.0, 0.0], "Si94": [0.55, 0.08, -1.47], "Ge102": [2.21, 0.87, 0.29]}, "end, those over 0.1 Å from the start": {"H213": [-0.51, -0.88, -1.05], "Si94": [0.63, 0.16, -1.57], "Si101": [-1.03, -1.82, 0.1], "Ge102": [1.92, 1.14, 0.17], "O179": [-1.71, 0.13, 2.48], "Ge93": [-2.35, -3.09, -1.44], "O183": [-3.71, -1.42, 1.67], "O155": [5.36, -0.04, 2.44]}}, "other_routes_in_r²SCAN": ["Its top lies 0.17 eV over the given one's.", "Its top lies 0.17 eV over the given one's."], "run_times": ["r²SCAN relaxation in our DFT code (212 atoms): 55 s on 16 vCPUs (AMD EPYC).", "r²SCAN single point with a search for lower states in our DFT code, 4 runs (212 atoms): 140 to 351 s each on 16 vCPUs (AMD EPYC, AMD EPYC 9755, Intel Xeon).", "sketches of the reaction's routes from a model of springs: 4 s on 2 vCPUs (AMD EPYC).", "searches for saddles and their ends with a learned potential, and not DFT (212 atoms): 27 s on one shared H100.", "r²SCAN single point in our DFT code, 3 runs (212 atoms): 166 to 299 s each on 16 vCPUs (Intel Xeon, Intel Xeon 6975P-C).", "r²SCAN relaxation of a reaction's end in our DFT code, 6 runs (212 atoms): 152 to 398 s each on 16 vCPUs (AMD EPYC, AMD EPYC 9755, Intel Xeon).", "r²SCAN elastic band in our DFT code, 3 runs (212 atoms): 891 to 1,616 s each on 32 vCPUs (AMD EPYC).", "HSE06 single point with a search for lower states in our DFT code, 4 runs (212 atoms): 690 to 1,795 s each on 32 vCPUs (AMD EPYC, Intel Xeon).", "HISS single point with a search for lower states in our DFT code, 4 runs (212 atoms): 661 to 4,819 s each on 32 vCPUs (AMD EPYC, Intel Xeon).", "r²SCAN displacements of hydrogen in our DFT code, 3 runs (212 atoms): 465 to 688 s each on 16 vCPUs (AMD EPYC, AMD EPYC 9755)."]}